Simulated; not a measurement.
{"formula": "Na2LiLaI6", "space_group": "R3", "property": "Bader charges", "method": {"name": "r²SCAN+rVV10, with Bader's analysis of the density", "program": "our DFT code", "known_error": "In our tests on over 100 crystals, our DFT code's and VASP's mean charges of an element differed by 0.01 e in the median, and by about 0.3 e at most, in perchlorates, where our DFT code's match a calculation with all the electrons."}, "notes": ["A Bader charge is not an oxidation state: in a salt it's usually smaller, and in an alloy it also counts how the atoms share the space.", "Our own script averages the atoms' charges, and gives any maximum of the density on a bond between two like atoms of a non-metal or metalloid to those atoms.", "The values leave out spin–orbit coupling.", "The remaining notes are on the crystal's structure and ground state.", "The gap of a halide in r²SCAN+rVV10 is typically 25 to 35% too narrow, by our tests.", "With spin–orbit coupling a gap in r²SCAN+rVV10 is usually too narrow, so it needn't be nearer the real one than the gap without."], "values": {"mean_charges_e": {"Na": 0.86, "Li": 0.92, "La": 1.89, "I": -0.76}, "mean_basin_volumes_Å3": {"Na": 10.1, "Li": 4.4, "La": 23.0, "I": 54.3}}, "structure": {"cell": {"a": 7.806, "c": 21.45}, "sites": [["Na", "3a", 0, 0, 0], ["Na", "3a", 0, 0, 0.4984], ["Li", "3a", 0, 0, 0.1907], ["La", "3a", 0, 0, 0.6862], ["I", "9b", 0.0199, 0.6838, 0.2616], ["I", "9b", 0.0308, 0.3521, 0.7664]], "relaxed_in": "r²SCAN+rVV10", "starting_structure": "a calculated one from the Alexandria database"}, "ground_state": {"method": "r²SCAN+rVV10", "program": "our DFT code", "energy_above_hull_meV_per_atom": 46, "magnetic_order": "none"}, "run_times": {"this_property": ["Our DFT code, r²SCAN+rVV10 single point with Bader charges (10 atoms, 100 k-points): 82 s on 4 vCPUs (Intel Xeon)."]}}